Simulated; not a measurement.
{"material": "amorphous Fe₆₉Si₁₆Ta₁₀P₅", "nominal_atomic_percent": {"Fe": 69.0, "P": 5.0, "Si": 16.0, "Ta": 10.0}, "how_its_cells_were_made": "The learned potential PET-OMat-S 1.0 cooled 4 melts of about 100 atoms (starting temperature 1800 to 2100 K) at 20 to 24 K/ps, with its pressure corrected to DFT's, to 45% of their starting temperature, and then to 300 K in a few ps. VASP, in r²SCAN at one k-point, with collinear spin from a ferromagnetic start, then relaxed each glass's atoms and volume at 0 K. So fast a quench leaves more disorder than a real glass has, and the composition may really crystallise or unmix.", "cell": "Number 3 of 3. One cell's values scatter about the glass's.", "atoms_in_the_cell": {"Fe": 68, "P": 5, "Si": 16, "Ta": 9}, "structure": {"method": "A learned potential's quench, relaxed in r²SCAN by VASP.", "cubic_cell_side_angstrom": 10.681, "positions_angstrom": {"Fe": [[8.52, 6.51, 8.86], [4.11, 7.16, 8.08], [6.8, 3.51, 4.44], [10.25, 3.7, 1.31], [0.52, 1.23, 0.79], [4.24, 3.7, 0.68], [6.79, 9.04, 1.04], [1.9, 3.88, 7.51], [3.13, 3.83, 2.86], [7.13, 0.78, 1.49], [4.47, 9.89, 1.96], [5.29, 2.38, 2.71], [2.24, 8.96, 8.13], [8.5, 3.63, 8.28], [4.76, 5.76, 9.87], [2.49, 8.05, 1.93], [8.91, 8.99, 8.33], [3.55, 8.82, 4.18], [6.42, 8.54, 7.34], [4.63, 8.11, 0.33], [4.6, 9.3, 8.94], [4.48, 0.39, 3.88], [8.37, 4.97, 6.14], [8.88, 7.89, 0.24], [6.9, 9.99, 9.51], [6.65, 7.58, 4.86], [0.25, 8.26, 9.36], [7.13, 1.69, 8.95], [2.52, 1.97, 9.7], [0.59, 8.87, 4.81], [4.31, 4.75, 7.59], [9.45, 1.06, 7.9], [9.47, 6.74, 4.53], [8.06, 7.81, 2.79], [8.66, 2.42, 10.64], [3.1, 1.49, 1.73], [9.06, 10.01, 2.5], [1.54, 3.56, 5.09], [1.61, 6.4, 8.07], [0.97, 2.48, 2.89], [3.58, 2.15, 6.8], [0.33, 9.9, 7.0], [6.48, 6.01, 7.68], [8.05, 2.07, 6.14], [2.62, 4.68, 9.72], [2.24, 7.81, 6.07], [5.19, 7.6, 2.84], [6.06, 10.18, 5.47], [0.24, 5.45, 9.98], [6.62, 4.39, 9.52], [5.36, 0.64, 7.56], [7.6, 1.22, 3.9], [10.63, 8.01, 2.78], [1.66, 5.4, 1.45], [4.67, 2.92, 9.06], [6.21, 3.34, 7.1], [4.12, 3.85, 5.13], [9.43, 5.89, 1.96], [8.92, 0.06, 10.57], [0.48, 5.57, 5.69], [7.62, 3.57, 2.04], [4.58, 6.7, 5.56], [2.46, 10.48, 5.73], [5.26, 5.15, 3.29], [0.43, 0.07, 9.33], [2.54, 7.17, 10.16], [1.28, 1.45, 7.27], [10.51, 7.59, 6.9]], "P": [[2.71, 5.56, 6.19], [0.49, 5.11, 3.36], [3.19, 0.37, 8.34], [6.05, 5.13, 5.67], [6.3, 2.66, 0.34]], "Si": [[9.35, 1.7, 2.3], [10.23, 5.26, 7.8], [10.29, 3.1, 6.6], [0.53, 7.21, 0.74], [4.29, 8.96, 6.48], [3.91, 6.05, 1.43], [7.54, 10.63, 7.28], [8.7, 4.83, 10.62], [6.64, 9.67, 3.31], [6.48, 7.63, 9.55], [5.6, 1.8, 5.4], [7.62, 5.57, 3.51], [2.69, 1.78, 4.34], [8.25, 7.32, 6.61], [0.08, 9.55, 0.86], [1.83, 3.23, 0.78]], "Ta": [[2.49, 9.95, 0.0], [0.18, 2.91, 9.32], [8.74, 9.48, 5.24], [4.9, 0.71, 10.55], [6.67, 6.18, 1.06], [1.71, 10.36, 2.93], [9.4, 3.62, 4.13], [2.66, 6.3, 3.84], [10.5, 1.04, 4.9]]}}, "density": {"method": "The volume that VASP's r²SCAN gave after the learned potential's quench.", "known_error": "Against 31 measured amorphous metals it was 3% high on average, and its root-mean-square error in a change was 9%.", "g_per_cm3": 8.22}}